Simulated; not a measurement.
{"material": "amorphous Sr₀.₈Si₀.₂O₁.₂ on Si", "family": "amorphous insulators on silicon, germanium and other cubic channels", "design": {"channel": "Si", "host": "Sr", "guest": "Si", "share": 0.2, "nitrogen": 0}, "what": "one periodic stack of amorphous Sr₀.₈Si₀.₂O₁.₂ and Si(001), with two interfaces", "formula": "Sr40O76Si98", "method": "A stack is periodic, with two abrupt interfaces on Si(001), and has no native oxide, interlayer, hydrogen or fixed charge. The insulator has just enough extra anions to take the electrons of the faces' cut bonds. The insulator was melted and quenched between the faces by the learned potential PET-MAD, with every mass set to 25 u, under restraints that keep the channel whole, its back bonds free of anions, the anions apart and the film unpolarised. Then r²SCAN relaxed it for up to about eight steps at one k-point, with the channel's inner planes held, and lined up the two sides by the potentials at their atoms. The insulator's edges are medians over 6 cells of the glass alone, which PET-MAD quenched and r²SCAN relaxed. They are from PBE0 with 1/ε∞ of exact exchange, in one snapshot of PET-MAD's zero-point and 300 K vibrations. The channel's edges are HSE06's at r²SCAN's lattice, with the valence edge raised as spin–orbit coupling raises r²SCAN's. The code is our DFT code, but for the channel's lattice and spin–orbit shift and the glass's ε∞, which are VASP's.", "check_against_measurements": {"summary": "This method failed its check, against internal photoemission from one group on 12 channels and photoemission from seven groups on silicon. Between channels, a change in the insulator's conduction edge over the channel's valence edge was 0.68 eV off (root mean square), where 0.5 was allowed and predicting no change gives 0.70. A change of insulator was 0.69 eV off for electrons, against 0.64, and 0.87 for holes, against 0.92. Without silica, both were about twice as far off as predicting no change. Against internal photoemission, the conduction edges of insulators other than silica lay 0.5 eV too low on silicon, on average, and 0.5 eV too high on germanium. Barriers for holes were 0.7 eV too high on average, and Al₂O₃'s and HfO₂'s on silicon 0.9 to 2.3 eV too high. Nine of the alloy channels weren't compared, SiGe among them. The channel's gap, which the barrier for electrons subtracts, is unchecked, as are the density, the permittivity and the bonds.", "properties": {}}, "caveats": ["The potential feels no long-range field, and it sets where the ions near the interface end up, and so the interface's dipole. Melting eight pairs again in r²SCAN moved their mean barriers by up to 0.7 eV, and the standard errors leave that out.", "A stack has a gap if r²SCAN gives it over 0.3 eV at its one k-point. The others are averaged in, and the mean is unsound if they are the majority.", "By our own rule, a cell is partly crystallised if its cations' strongest Bragg peak is over half a perfect crystal's. Glassy ones have 0.15 to 0.4 of it, and some lie between.", "The hybrid's gaps of these glasses can miss those of real films by about 2 eV either way. Silica's is 9.9 eV against a measured 8.9 (Afanas'ev and Stesmans, 2000)."], "this_stack": {"electron_barrier_ev": 1.121, "hole_barrier_ev": 2.85, "r2scan_gap_at_one_k_point_ev": 0.783}, "mean_of_all_stacks": {"electron_barrier_ev": 1.346, "hole_barrier_ev": 2.625, "percent_with_a_gap": 90.0}, "partly_crystallised": false, "strongest_bragg_peak_of_the_cations": 0.22, "mean_atom_of_the_channel_faces": {"bonds_to_insulator_anions": 2.062, "bonds_to_insulator_cations": 0.0, "bonds_along_the_face": 0.0, "share_with_under_four_bonds": 0.0}, "largest_force_left_ev_angstrom": 0.548, "quench_ps": 13.8, "structure_from_learned_potential": {"lattice_angstrom": [[10.88, 0.0, 0.0], [0.0, 10.88, 0.0], [0.0, 0.0, 33.444]], "sites_fractional": [["Si", 0.0164, 0.0234, 0.4103], ["Si", 0.2335, 0.2263, 0.4014], ["Si", 0.9385, 0.486, 0.4352], ["Si", 0.2623, 0.7671, 0.4062], ["Si", 0.4698, 0.9777, 0.4081], ["Si", 0.7683, 0.2604, 0.4045], ["Si", 0.5301, 0.5337, 0.4093], ["Si", 0.7408, 0.732, 0.4026], ["Si", 0.1202, 0.3808, 0.3677], ["Si", 0.3734, 0.1152, 0.3634], ["Si", 0.1178, 0.8752, 0.3682], ["Si", 0.3778, 0.6266, 0.3663], ["Si", 0.6246, 0.3786, 0.3682], ["Si", 0.8795, 0.124, 0.365], ["Si", 0.6218, 0.8747, 0.3668], ["Si", 0.886, 0.6072, 0.3706], ["Si", 0.0041, 0.2533, 0.3253], ["Si", 0.2442, 0.9943, 0.3245], ["Si", 0.9966, 0.7442, 0.3276], ["Si", 0.2502, 0.4975, 0.3262], ["Si", 0.4999, 0.2507, 0.3264], ["Si", 0.7489, 0.9995, 0.326], ["Si", 0.4997, 0.7517, 0.3249], ["Si", 0.7534, 0.4987, 0.3265], ["Si", 0.125, 0.125, 0.2846], ["Si", 0.375, 0.375, 0.2846], ["Si", 0.125, 0.625, 0.2846], ["Si", 0.375, 0.875, 0.2846], ["Si", 0.625, 0.125, 0.2846], ["Si", 0.875, 0.375, 0.2846], ["Si", 0.625, 0.625, 0.2846], ["Si", 0.875, 0.875, 0.2846], ["Si", 0.0, 0.0, 0.244], ["Si", 0.25, 0.25, 0.244], ["Si", 0.0, 0.5, 0.244], ["Si", 0.25, 0.75, 0.244], ["Si", 0.5, 0.0, 0.244], ["Si", 0.75, 0.25, 0.244], ["Si", 0.5, 0.5, 0.244], ["Si", 0.75, 0.75, 0.244], ["Si", 0.125, 0.375, 0.2033], ["Si", 0.375, 0.125, 0.2033], ["Si", 0.125, 0.875, 0.2033], ["Si", 0.375, 0.625, 0.2033], ["Si", 0.625, 0.375, 0.2033], ["Si", 0.875, 0.125, 0.2033], ["Si", 0.625, 0.875, 0.2033], ["Si", 0.875, 0.625, 0.2033], ["Si", 0.0, 0.25, 0.1627], ["Si", 0.25, 0.0, 0.1627], ["Si", 0.0, 0.75, 0.1627], ["Si", 0.25, 0.5, 0.1627], ["Si", 0.5, 0.25, 0.1627], ["Si", 0.75, 0.0, 0.1627], ["Si", 0.5, 0.75, 0.1627], ["Si", 0.75, 0.5, 0.1627], ["Si", 0.125, 0.125, 0.122], ["Si", 0.375, 0.375, 0.122], ["Si", 0.125, 0.625, 0.122], ["Si", 0.375, 0.875, 0.122], ["Si", 0.625, 0.125, 0.122], ["Si", 0.875, 0.375, 0.122], ["Si", 0.625, 0.625, 0.122], ["Si", 0.875, 0.875, 0.122], ["Si", 0.998, 0.0012, 0.0797], ["Si", 0.2484, 0.2535, 0.0803], ["Si", 0.0012, 0.502, 0.0824], ["Si", 0.2484, 0.7503, 0.0817], ["Si", 0.4983, 0.001, 0.0806], ["Si", 0.7553, 0.2469, 0.081], ["Si", 0.5022, 0.5012, 0.0797], ["Si", 0.7498, 0.7488, 0.0791], ["Si", 0.1319, 0.3908, 0.0407], ["Si", 0.3746, 0.1309, 0.0394], ["Si", 0.1211, 0.8713, 0.0401], ["Si", 0.3718, 0.6278, 0.0403], ["Si", 0.6376, 0.3773, 0.0406], ["Si", 0.879, 0.127, 0.0365], ["Si", 0.6227, 0.8762, 0.0383], ["Si", 0.8816, 0.6212, 0.0392], ["Si", 0.9985, 0.2787, 0.0014], ["Si", 0.261, 0.9837, 0.0016], ["Si", 0.0206, 0.7267, 0.9968], ["Si", 0.2389, 0.5268, 0.9944], ["Si", 0.5256, 0.2406, 0.0017], ["Si", 0.7273, 0.0218, 0.9967], ["Si", 0.4677, 0.7725, 0.999], ["Si", 0.7863, 0.4722, 0.9976], ["Si", 0.5683, 0.3123, 0.8475], ["Si", 0.2888, 0.0643, 0.647], ["O", 0.1785, 0.1613, 0.6584], ["O", 0.5895, 0.9013, 0.6091], ["O", 0.2585, 0.1885, 0.9051], ["O", 0.8693, 0.4735, 0.7008], ["O", 0.506, 0.1823, 0.8607], ["O", 0.7066, 0.1151, 0.5319], ["O", 0.3672, 0.8839, 0.9845], ["O", 0.3919, 0.196, 0.5295], ["Sr", 0.9863, 0.0043, 0.812], ["Sr", 0.6017, 0.0009, 0.8286], ["O", 0.1937, 0.7696, 0.7398], ["Sr", 0.9279, 0.9247, 0.9036], ["O", 0.2015, 0.6636, 0.6005], ["O", 0.3198, 0.8921, 0.529], ["Sr", 0.5664, 0.5204, 0.7844], ["O", 0.2986, 0.4827, 0.9536], ["O", 0.2462, 0.6352, 0.8729], ["O", 0.4708, 0.4275, 0.8517], ["Sr", 0.0086, 0.208, 0.5951], ["Si", 0.4681, 0.5158, 0.6897], ["O", 0.6515, 0.7894, 0.8158], ["O", 0.3877, 0.4103, 0.7152], ["O", 0.9894, 0.8127, 0.7008], ["O", 0.634, 0.8288, 0.5139], ["O", 0.8738, 0.2905, 0.5457], ["Sr", 0.1374, 0.8777, 0.5742], ["O", 0.856, 0.7327, 0.8678], ["O", 0.0871, 0.9979, 0.7436], ["O", 0.4986, 0.038, 0.4516], ["Sr", 0.2504, 0.4824, 0.4436], ["O", 0.7712, 0.5798, 0.8128], ["O", 0.8591, 0.5706, 0.4644], ["O", 0.2456, 0.3289, 0.5784], ["O", 0.0966, 0.2393, 0.9667], ["O", 0.9737, 0.2497, 0.798], ["Si", 0.7268, 0.2559, 0.5491], ["O", 0.1979, 0.0221, 0.9577], ["O", 0.6446, 0.6414, 0.8791], ["Sr", 0.1562, 0.2085, 0.7388], ["Sr", 0.9932, 0.022, 0.673], ["O", 0.9745, 0.9981, 0.4565], ["O", 0.4017, 0.0866, 0.6779], ["O", 0.2107, 0.7065, 0.4475], ["O", 0.9846, 0.8053, 0.7794], ["Sr", 0.4255, 0.7403, 0.4951], ["O", 0.3043, 0.2646, 0.4425], ["O", 0.1279, 0.1274, 0.42], ["Sr", 0.5989, 0.0954, 0.6422], ["O", 0.0248, 0.1174, 0.9055], ["O", 0.9479, 0.0001, 0.6057], ["O", 0.8912, 0.3704, 0.9814], ["Sr", 0.1695, 0.7044, 0.6683], ["O", 0.4851, 0.2936, 0.9595], ["Sr", 0.4407, 0.7125, 0.8495], ["Sr", 0.0672, 0.69, 0.837], ["O", 0.4924, 0.6047, 0.5482], ["Sr", 0.989, 0.7572, 0.4738], ["Sr", 0.2627, 0.3758, 0.6491], ["Si", 0.2794, 0.1927, 0.5617], ["O", 0.674, 0.2169, 0.699], ["O", 0.3649, 0.8714, 0.4225], ["Si", 0.067, 0.8475, 0.7413], ["O", 0.1196, 0.4742, 0.6949], ["O", 0.3881, 0.6426, 0.6845], ["O", 0.6725, 0.2642, 0.5955], ["Sr", 0.4358, 0.7217, 0.6067], ["Sr", 0.2709, 0.0473, 0.4808], ["O", 0.6153, 0.122, 0.9888], ["Sr", 0.4045, 0.8345, 0.7409], ["Sr", 0.5216, 0.49, 0.9288], ["O", 0.7341, 0.5303, 0.9565], ["O", 0.4196, 0.9211, 0.879], ["Sr", 0.679, 0.5963, 0.5046], ["O", 0.4074, 0.6608, 0.7822], ["O", 0.873, 0.3556, 0.4225], ["Sr", 0.8673, 0.2221, 0.8697], ["Sr", 0.2976, 0.0544, 0.8407], ["O", 0.0506, 0.4372, 0.4639], ["Sr", 0.9564, 0.2288, 0.482], ["Si", 0.9906, 0.4068, 0.682], ["Sr", 0.8083, 0.3008, 0.7498], ["O", 0.4774, 0.4913, 0.4528], ["O", 0.7244, 0.1925, 0.4447], ["Sr", 0.8685, 0.6389, 0.7488], ["O", 0.3391, 0.1107, 0.6007], ["O", 0.958, 0.7699, 0.9559], ["Si", 0.7313, 0.6953, 0.842], ["O", 0.7596, 0.9687, 0.9533], ["O", 0.1965, 0.341, 0.801], ["Sr", 0.4658, 0.0937, 0.9248], ["O", 0.9647, 0.7418, 0.5449], ["O", 0.1193, 0.8998, 0.8594], ["O", 0.6481, 0.3594, 0.5236], ["O", 0.1373, 0.6373, 0.9836], ["Sr", 0.4912, 0.2016, 0.7395], ["O", 0.1572, 0.1287, 0.5426], ["O", 0.6289, 0.6427, 0.4229], ["O", 0.6028, 0.5284, 0.7104], ["Sr", 0.5108, 0.994, 0.549], ["Sr", 0.2464, 0.8079, 0.9162], ["Sr", 0.7907, 0.8785, 0.5723], ["Sr", 0.5244, 0.2642, 0.4699], ["Sr", 0.047, 0.5507, 0.571], ["O", 0.6855, 0.3455, 0.877], ["Sr", 0.7197, 0.7509, 0.9418], ["O", 0.9865, 0.4077, 0.6328], ["O", 0.0212, 0.4986, 0.7835], ["Sr", 0.2418, 0.5407, 0.7572], ["Sr", 0.4782, 0.4041, 0.5697], ["Sr", 0.836, 0.504, 0.8901], ["Sr", 0.7069, 0.398, 0.6562], ["Si", 0.1439, 0.145, 0.9316], ["O", 0.8099, 0.0328, 0.8489], ["O", 0.0225, 0.4077, 0.8575], ["O", 0.8097, 0.8095, 0.4362], ["O", 0.6158, 0.2981, 0.7997], ["Si", 0.052, 0.3763, 0.8103], ["O", 0.4837, 0.46, 0.6432], ["O", 0.5086, 0.7099, 0.9576], ["O", 0.2355, 0.9253, 0.6436], ["Sr", 0.7193, 0.9799, 0.4688], ["O", 0.426, 0.0251, 0.7789], ["O", 0.9818, 0.2648, 0.6997], ["Sr", 0.2521, 0.4159, 0.8819]]}, "structure_after_r2scan": {"lattice_angstrom": [[10.88, 0.0, 0.0], [0.0, 10.88, 0.0], [0.0, 0.0, 33.444]], "sites_fractional": [["Si", 0.013, 0.0289, 0.4092], ["Si", 0.2302, 0.2321, 0.3991], ["Si", 0.9236, 0.4966, 0.4376], ["Si", 0.2567, 0.7693, 0.4052], ["Si", 0.4634, 0.9799, 0.4074], ["Si", 0.762, 0.2656, 0.4056], ["Si", 0.5233, 0.5375, 0.4083], ["Si", 0.7345, 0.738, 0.4033], ["Si", 0.1169, 0.3855, 0.3663], ["Si", 0.3703, 0.1175, 0.363], ["Si", 0.1138, 0.8785, 0.3675], ["Si", 0.373, 0.6294, 0.3654], ["Si", 0.6203, 0.3815, 0.3681], ["Si", 0.8748, 0.1307, 0.3653], ["Si", 0.6185, 0.8792, 0.3668], ["Si", 0.8799, 0.6117, 0.3729], ["Si", 0.0043, 0.2533, 0.3249], ["Si", 0.2436, 0.9944, 0.324], ["Si", 0.9948, 0.7428, 0.328], ["Si", 0.2497, 0.4965, 0.3253], ["Si", 0.4995, 0.2507, 0.3261], ["Si", 0.7486, 0.0012, 0.326], ["Si", 0.4994, 0.7527, 0.3248], ["Si", 0.7537, 0.4995, 0.3269], ["Si", 0.125, 0.125, 0.2846], ["Si", 0.375, 0.375, 0.2846], ["Si", 0.125, 0.625, 0.2846], ["Si", 0.375, 0.875, 0.2846], ["Si", 0.625, 0.125, 0.2846], ["Si", 0.875, 0.375, 0.2846], ["Si", 0.625, 0.625, 0.2846], ["Si", 0.875, 0.875, 0.2846], ["Si", 0.0, 0.0, 0.244], ["Si", 0.25, 0.25, 0.244], ["Si", 0.0, 0.5, 0.244], ["Si", 0.25, 0.75, 0.244], ["Si", 0.5, 0.0, 0.244], ["Si", 0.75, 0.25, 0.244], ["Si", 0.5, 0.5, 0.244], ["Si", 0.75, 0.75, 0.244], ["Si", 0.125, 0.375, 0.2033], ["Si", 0.375, 0.125, 0.2033], ["Si", 0.125, 0.875, 0.2033], ["Si", 0.375, 0.625, 0.2033], ["Si", 0.625, 0.375, 0.2033], ["Si", 0.875, 0.125, 0.2033], ["Si", 0.625, 0.875, 0.2033], ["Si", 0.875, 0.625, 0.2033], ["Si", 0.0, 0.25, 0.1627], ["Si", 0.25, 0.0, 0.1627], ["Si", 0.0, 0.75, 0.1627], ["Si", 0.25, 0.5, 0.1627], ["Si", 0.5, 0.25, 0.1627], ["Si", 0.75, 0.0, 0.1627], ["Si", 0.5, 0.75, 0.1627], ["Si", 0.75, 0.5, 0.1627], ["Si", 0.125, 0.125, 0.122], ["Si", 0.375, 0.375, 0.122], ["Si", 0.125, 0.625, 0.122], ["Si", 0.375, 0.875, 0.122], ["Si", 0.625, 0.125, 0.122], ["Si", 0.875, 0.375, 0.122], ["Si", 0.625, 0.625, 0.122], ["Si", 0.875, 0.875, 0.122], ["Si", 0.9982, 0.0007, 0.0803], ["Si", 0.2492, 0.2534, 0.0805], ["Si", 0.0003, 0.5032, 0.0822], ["Si", 0.2486, 0.7498, 0.0819], ["Si", 0.4994, 0.0006, 0.0807], ["Si", 0.7549, 0.2474, 0.0808], ["Si", 0.5022, 0.5012, 0.0799], ["Si", 0.7495, 0.7489, 0.0788], ["Si", 0.1332, 0.3922, 0.0414], ["Si", 0.3773, 0.1312, 0.0396], ["Si", 0.121, 0.8718, 0.0406], ["Si", 0.3725, 0.6275, 0.0405], ["Si", 0.6368, 0.3788, 0.0402], ["Si", 0.8787, 0.1246, 0.0371], ["Si", 0.6232, 0.877, 0.0378], ["Si", 0.8797, 0.6218, 0.038], ["Si", 0.998, 0.278, 0.0041], ["Si", 0.2634, 0.9835, 0.0032], ["Si", 0.0218, 0.7292, 0.9969], ["Si", 0.2387, 0.5279, 0.9948], ["Si", 0.528, 0.24, 0.0013], ["Si", 0.7287, 0.0213, 0.9961], ["Si", 0.4681, 0.7723, 0.9994], ["Si", 0.786, 0.4699, 0.9962], ["Si", 0.5495, 0.3155, 0.8477], ["Si", 0.2622, 0.0817, 0.6455], ["O", 0.1606, 0.1869, 0.6567], ["O", 0.5732, 0.9021, 0.6082], ["O", 0.2384, 0.1934, 0.904], ["O", 0.8434, 0.4864, 0.7], ["O", 0.4915, 0.1855, 0.8627], ["O", 0.6815, 0.1154, 0.5337], ["O", 0.3652, 0.8813, 0.9849], ["O", 0.3705, 0.2015, 0.5284], ["Sr", 0.9613, 0.0465, 0.8122], ["Sr", 0.589, 0.0138, 0.8282], ["O", 0.1551, 0.7809, 0.7461], ["Sr", 0.9208, 0.9172, 0.899], ["O", 0.1982, 0.6379, 0.6088], ["O", 0.2955, 0.9006, 0.5271], ["Sr", 0.5352, 0.5276, 0.7866], ["O", 0.2974, 0.4859, 0.9534], ["O", 0.2241, 0.6476, 0.8746], ["O", 0.4528, 0.4308, 0.8542], ["Sr", 0.987, 0.229, 0.5967], ["Si", 0.4441, 0.5298, 0.6911], ["O", 0.6318, 0.8011, 0.8174], ["O", 0.3615, 0.4206, 0.7129], ["O", 0.9654, 0.8296, 0.7006], ["O", 0.612, 0.8327, 0.514], ["O", 0.8526, 0.2897, 0.5447], ["Sr", 0.1151, 0.9133, 0.5719], ["O", 0.8488, 0.7322, 0.8623], ["O", 0.0647, 0.018, 0.7419], ["O", 0.4885, 0.0409, 0.4512], ["Sr", 0.2411, 0.4862, 0.442], ["O", 0.7403, 0.586, 0.8101], ["O", 0.8479, 0.5785, 0.469], ["O", 0.2247, 0.3366, 0.577], ["O", 0.0964, 0.2447, 0.9688], ["O", 0.9599, 0.2698, 0.786], ["Si", 0.7061, 0.2569, 0.5495], ["O", 0.204, 0.0294, 0.9594], ["O", 0.636, 0.6503, 0.8796], ["Sr", 0.1219, 0.2381, 0.7323], ["Sr", 0.9762, 0.0356, 0.671], ["O", 0.9792, 0.0015, 0.4562], ["O", 0.3822, 0.0926, 0.6737], ["O", 0.2044, 0.7105, 0.4469], ["O", 0.9413, 0.8404, 0.7792], ["Sr", 0.4058, 0.7474, 0.4948], ["O", 0.2973, 0.2704, 0.4411], ["O", 0.1225, 0.135, 0.4174], ["Sr", 0.5853, 0.093, 0.6438], ["O", 0.0083, 0.1076, 0.9141], ["O", 0.9265, 0.0183, 0.6036], ["O", 0.8878, 0.3623, 0.9825], ["Sr", 0.1514, 0.734, 0.6699], ["O", 0.4848, 0.2932, 0.9592], ["Sr", 0.4267, 0.7211, 0.8543], ["Sr", 0.0722, 0.7219, 0.8287], ["O", 0.4688, 0.6052, 0.5474], ["Sr", 0.9836, 0.7655, 0.4741], ["Sr", 0.2307, 0.4244, 0.644], ["Si", 0.2544, 0.2012, 0.559], ["O", 0.6421, 0.2257, 0.6999], ["O", 0.3602, 0.8725, 0.4217], ["Si", 0.0338, 0.8701, 0.7424], ["O", 0.0904, 0.4612, 0.6995], ["O", 0.3622, 0.6571, 0.6896], ["O", 0.6536, 0.2687, 0.5964], ["Sr", 0.4246, 0.713, 0.608], ["Sr", 0.2552, 0.0548, 0.4775], ["O", 0.6212, 0.1257, 0.9868], ["Sr", 0.3745, 0.8414, 0.7455], ["Sr", 0.5201, 0.4895, 0.9284], ["O", 0.7397, 0.5223, 0.9533], ["O", 0.395, 0.9256, 0.8806], ["Sr", 0.6543, 0.5948, 0.5016], ["O", 0.3753, 0.6698, 0.7871], ["O", 0.8597, 0.3642, 0.426], ["Sr", 0.8134, 0.2016, 0.9032], ["Sr", 0.2802, 0.0625, 0.8401], ["O", 0.0419, 0.4499, 0.4639], ["Sr", 0.9553, 0.2361, 0.4832], ["Si", 0.9602, 0.4163, 0.6796], ["Sr", 0.7735, 0.3154, 0.7501], ["O", 0.4715, 0.4953, 0.4521], ["O", 0.7161, 0.1932, 0.4449], ["Sr", 0.851, 0.6503, 0.7499], ["O", 0.3028, 0.1099, 0.5971], ["O", 0.9684, 0.7791, 0.9551], ["Si", 0.7147, 0.703, 0.8408], ["O", 0.764, 0.9736, 0.9519], ["O", 0.1812, 0.353, 0.7978], ["Sr", 0.4379, 0.0943, 0.9262], ["O", 0.9617, 0.7625, 0.5467], ["O", 0.1035, 0.923, 0.8549], ["O", 0.6272, 0.3603, 0.5241], ["O", 0.1372, 0.6381, 0.984], ["Sr", 0.458, 0.2101, 0.7385], ["O", 0.1307, 0.1433, 0.5385], ["O", 0.6228, 0.6458, 0.4222], ["O", 0.5772, 0.5373, 0.7129], ["Sr", 0.4874, 0.9973, 0.5492], ["Sr", 0.2211, 0.8117, 0.9196], ["Sr", 0.7717, 0.8903, 0.5707], ["Sr", 0.5133, 0.2665, 0.4685], ["Sr", 0.0361, 0.567, 0.5702], ["O", 0.6714, 0.3496, 0.8748], ["Sr", 0.7244, 0.7463, 0.9434], ["O", 0.9708, 0.438, 0.6309], ["O", 0.0055, 0.5197, 0.7893], ["Sr", 0.2185, 0.5478, 0.7566], ["Sr", 0.4587, 0.4044, 0.5693], ["Sr", 0.8306, 0.5022, 0.8785], ["Sr", 0.6774, 0.4038, 0.6576], ["Si", 0.1344, 0.146, 0.9342], ["O", 0.7928, 0.0525, 0.855], ["O", 0.0086, 0.3848, 0.8566], ["O", 0.8001, 0.8143, 0.4381], ["O", 0.5854, 0.304, 0.799], ["Si", 0.0357, 0.3827, 0.8085], ["O", 0.4638, 0.4889, 0.643], ["O", 0.5136, 0.7092, 0.9585], ["O", 0.195, 0.9468, 0.645], ["Sr", 0.7043, 0.9834, 0.4694], ["O", 0.412, 0.0319, 0.7793], ["O", 0.9361, 0.2693, 0.6893], ["Sr", 0.2323, 0.424, 0.8823]]}, "definitions": "The barrier for holes is the channel's valence edge less the insulator's, and that for electrons is the insulator's conduction edge less the channel's. By our own rule, the glass's valence edge passes over one filled level for every 20 anions, which in oxides usually puts it 0.2 to 0.7 eV under the highest, and with nitrogen can put it further. Its conduction edge passes over up to as many empty levels that are spread over fewer than ten atoms.", "run_times": ["r²SCAN and HSE06 on the channel's crystal in our DFT code (8 atoms): 26 s on 16 vCPUs (Intel Xeon).", "melt, quench and vibrations of the glass with PET-MAD, 6 runs (99 atoms): 1,245 to 2,985 s each on 4 vCPUs (AMD EPYC).", "r²SCAN relaxation of the glass in our DFT code, 6 runs (99 atoms): 154 to 745 s each on 16 vCPUs (AMD EPYC, Intel Xeon).", "levels of the glass in our DFT code, once with HSE06 and twice with dielectric-dependent PBE0, 6 runs (99 atoms): 181 to 401 s each on 16 vCPUs (AMD EPYC, Intel Xeon).", "melt and quench of the insulator on the channel with PET-MAD, 10 runs (214 atoms): 518 to 1,277 s each on 16 vCPUs (AMD EPYC, Intel Xeon).", "r²SCAN relaxation of the stack in our DFT code, 10 runs (214 atoms): 143 to 345 s each on 16 vCPUs (AMD EPYC, Intel Xeon)."]}